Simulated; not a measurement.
{"formula": "Ag2InSbSe4", "space_group": "I-4m2", "property": "band gap", "method": {"name": "HSE06, without phonons or spin–orbit coupling, but for the values that name the coupling", "program": "dft", "known_error": "In our tests HSE06 closed several narrow gaps, of up to 0.3 eV, and an optical one of 0.75 eV. A zero can also be false where the real crystal has a lower symmetry."}, "notes": ["The calculation keeps the crystal's symmetry, so it could miss a gap that needs orbitals or charges to order, or atoms to pair."], "values": {"band_gap_eV": 0.0, "band_gap_with_spin_orbit_eV": 0.0}, "structure": {"cell": {"a": 5.65, "c": 11.58}, "sites": [["Ag", "2a", 0, 0, 0], ["Ag", "2c", 0, 0.5, 0.25], ["In", "2b", 0, 0, 0.5], ["Sb", "2d", 0, 0.5, 0.75], ["Se", "4e", 0, 0, 0.2583], ["Se", "4f", 0, 0.5, 0.5027]], "relaxed_in": "r²SCAN", "starting_structure": "a calculated one from the Alexandria database"}, "ground_state": {"method": "r²SCAN", "program": "dft", "energy_above_hull_meV_per_atom": 71, "band_gap_eV": 0.0, "band_gap_with_spin_orbit_eV": 0.0, "magnetic_order": "none"}, "notes_on_the_results": {"notes": ["When HSE06 is made self-consistent with spin–orbit coupling, there is still no gap."]}, "run_times": {"this_property": ["HSE06 single point with band energies (8 atoms, 75 k-points, bands at 6 k-points): 36 s on 16 vCPUs (Intel Xeon).", "HSE06 single point (8 atoms, 75 k-points): 11 s on 16 vCPUs (AMD EPYC).", "r²SCAN+SOC single point with band energies (8 atoms, 147 k-points, with a search for the band edges over many further k-points): 27 s on 16 vCPUs (Intel Xeon).", "HSE06+SOC single point with band energies (8 atoms, 75 k-points, bands at 3 k-points): 1.8 min on 32 vCPUs (AMD EPYC).", "Together these used 76 vCPU-minutes."]}}